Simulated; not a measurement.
{"formula": "WO3", "space_group": "P-1", "property": "orbital make-up of the electronic states", "method": {"name": "r²SCAN, with Löwdin's projections of the states", "program": "our DFT code", "known_error": "In our tests on 61 crystals, our DFT code and VASP agreed within 0.05 eV on a centre and 1 point on a share nine times in ten, but another choice of orbitals often changes a share by 10 to 60% of itself, and typically moves a centre by 0.1 eV, or by 0.3 for an early metal's d and 0.7 for a metal's p."}, "notes": ["Our DFT code projects the states on free atoms' orbitals, made orthogonal by Löwdin's method, and our own script averages over energy, so counts and shares are approximate.", "A shell's centre is the mean energy of the middle 80% of its filled states, over all its element's atoms, and its marks are the means around their 10% and 90% points. Its count includes its share of the bonds, so a formally empty shell has one too.", "What a shell has below the lowest energy that is counted, as in the 2s bands of N, O and F, is left out, so its count can be short.", "Energies are from the valence-band top, and states are counted down to −12 eV. A shell may have gaps between its marks, so its centre is a mean and needn't be a level. Weight in a distant band can pull a mark far out, and the centre too.", "The shares of the highest filled and the lowest empty state are means over any states that are degenerate with them. Those within 0.3 eV can differ, since a flatter band nearby can outweigh that state.", "The rest of the states lies in shells that aren't named, such as most elements' outer s, or in no orbital, as between the atoms. Most metals' empty p shells aren't projected on, so their neighbours' counts and shares take in part of that weight.", "These states are calculated without spin–orbit coupling, which would split W 5d.", "The remaining notes are on the crystal's structure and ground state.", "The gap in r²SCAN is typically 20 to 30% too narrow, by our tests."], "values": {"filled_shells": {"W 5d": {"electrons_per_atom": 3.0, "centre_eV": -4.31, "lower_mark_eV": -6.3, "upper_mark_eV": -2.4}, "O 2p": {"electrons_per_atom": 4.8, "centre_eV": -2.65, "lower_mark_eV": -5.6, "upper_mark_eV": -0.6}}, "shares_within_0.3_eV_of_the_valence_band_top_percent": {"O 2p": 99, "W 5d": 1, "the rest": 1}, "shares_within_0.3_eV_of_the_conduction_band_bottom_percent": {"W 5d": 82, "O 2p": 16, "the rest": 2}, "shares_of_the_highest_filled_state_percent": {"O 2p": 99, "the rest": 1}, "shares_of_the_lowest_empty_state_percent": {"W 5d": 85, "O 2p": 13, "the rest": 2}}, "structure": {"cell": {"a": 7.361, "b": 7.525, "c": 7.734, "alpha": 89.02, "beta": 89.31, "gamma": 89.33}, "sites": [["W", "2i", 0.2429, 0.022, 0.284], ["W", "2i", 0.2488, 0.5244, 0.2167], ["W", "2i", 0.2514, 0.5292, 0.7192], ["W", "2i", 0.257, 0.0267, 0.7815], ["O", "2i", -0.0001, 0.9667, 0.2828], ["O", "2i", 0.0019, 0.4663, 0.7805], ["O", "2i", 0.2178, 0.5351, 0.4947], ["O", "2i", 0.2154, 0.0342, 1.0052], ["O", "2i", 0.2169, 0.2586, 0.276], ["O", "2i", 0.214, 0.7588, 0.7693], ["O", "2i", 0.2855, 0.7589, 0.2246], ["O", "2i", 0.2835, 0.2585, 0.731], ["O", "2i", 0.2823, 0.488, 0.9947], ["O", "2i", 0.2843, 0.9871, 0.5054], ["O", "2i", 0.4979, 0.4655, 0.282], ["O", "2i", 0.4996, 0.0331, 0.2153]], "relaxed_in": "r²SCAN", "starting_structure": "a measured one from the Crystallography Open Database"}, "ground_state": {"method": "r²SCAN", "program": "our DFT code", "energy_above_hull_meV_per_atom": 0, "magnetic_order": "none"}, "run_times": {"this_property": ["Our DFT code, r²SCAN single point with density of states (32 atoms, 4×4×4 k-mesh, 448-point k-mesh for the density of states): 99 s on 16 vCPUs (AMD EPYC)."]}}